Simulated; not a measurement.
{"formula": "Ca2GaSbP", "space_group": "P2_1/m", "property": "relaxed structure and formation energy", "method": {"name": "r²SCAN+rVV10", "program": "dft"}, "notes": ["A learned potential took the relaxation's first steps, and DFT finished it. No distortion of lower symmetry was looked for, except any that an order of spins or orbitals brings, so the crystal may be unstable against one.", "The values with spin–orbit coupling rest on a further run, with no atom moved. All the others leave it out.", "The hull is built from a list of measured and predicted phases of these elements, in the same method. Most of those were relaxed by a learned potential and then loosely by DFT, which in a few left the potential's cell as it was.", "The states at the Fermi level are averaged over about 0.1 eV.", "A label such as Ca1 counts that element's sites, in the structure's order.", "Our list of phases has no other structure of this formula, so none was compared."], "values": {"formation_energy_eV_per_atom": -0.924, "energy_above_hull_meV_per_atom": 120, "cohesive_energy_eV_per_atom": 3.68, "band_gap_eV": 0.0, "states_at_fermi_level_per_eV_per_atom": 0.38, "unenhanced_sommerfeld_coefficient_mJ_per_K2_per_mol_of_atoms": 0.9, "density_g_per_cm3": 3.77, "volume_Å3_per_atom": 26.63, "magnetic_order": "none", "formation_energy_with_spin_orbit_eV_per_atom": -0.924, "band_gap_with_spin_orbit_eV": 0.0, "states_at_fermi_level_with_spin_orbit_per_eV_per_atom": 0.38, "dimensions_of_bonding": 3, "is_polar": false, "nearest_neighbours_Å": {"Ga–P": 2.28, "Ga–Sb": 2.66, "Ca–P": 2.79}, "neighbours": {"Ca1": "2 P at 2.82 Å (96° apart) and 3 Sb (2 at 3.29 and 1 at 3.34 Å) [1 more Sb at 3.93 Å]", "Ca2": "3 P (1 at 2.79 and 2 at 2.89 Å), 3 Ga (1 at 3.03 and 2 at 3.29 Å) and 2 Sb at 3.59 Å [1 more Sb at 4.11 Å]", "Ga": "1 P at 2.28 Å and 2 Sb at 2.66 Å", "Sb": "2 Ga at 2.66 Å (104° apart) and 5 Ca (2 at 3.29, 1 at 3.34 and 2 at 3.59 Å) [1 more Ca at 3.93 Å]", "P": "1 Ga at 2.28 Å and 5 Ca (1 at 2.79, 2 at 2.82 and 2 at 2.89 Å) [PGaCa₅ octahedron, angles 78 to 104°]"}, "shortest_distances_of_other_pairs_Å": {"Ca–Ca": 3.84}, "lowest_mixture_of_other_formulas": [{"formula": "Ca11GaSb9", "space_group": "Iba2", "share_of_atoms": 0.467, "formation_energy_eV_per_atom": -1.167, "structure_is_from": "the Materials Project"}, {"formula": "CaGa2P2", "space_group": "P6_3/mmc", "share_of_atoms": 0.271, "formation_energy_eV_per_atom": -0.814, "structure_is_from": "the Materials Project"}, {"formula": "Ca3GaP3", "space_group": "Pnma", "share_of_atoms": 0.214, "formation_energy_eV_per_atom": -1.203, "structure_is_by_analogy": true}, {"formula": "CaGa4", "space_group": "I4/mmm", "share_of_atoms": 0.049, "formation_energy_eV_per_atom": -0.43, "structure_is_from": "the Materials Project"}], "energy_above_that_mixture_meV_per_atom": 120}, "structure": {"cell": {"a": 7.174, "b": 4.201, "c": 9.226, "beta": 106.69}, "sites": [["Ca", "2e", 0.2109, 0.25, 0.3914], ["Ca", "2e", 0.2184, 0.25, 0.9774], ["Ga", "2e", 0.4959, 0.25, 0.7846], ["Sb", "2e", 0.7281, 0.25, 0.3238], ["P", "2e", 0.8241, 0.25, 0.8186]], "relaxed_in": "r²SCAN+rVV10", "before_relaxation": {"source": "a calculated one from the Alexandria database", "space_group": "P2_1/m", "cell": {"a": 7.371, "b": 4.22, "c": 9.238, "beta": 106.89}, "sites": [["Ca", "2e", 0.206, 0.25, 0.3908], ["Ca", "2e", 0.2062, 0.25, 0.9704], ["Ga", "2e", 0.4936, 0.25, 0.7933], ["Sb", "2e", 0.7351, 0.25, 0.322], ["P", "2e", 0.816, 0.25, 0.8187]]}}, "notes_on_the_results": {"notes": ["Through its 2 P, Ca1 shares an edge with 1 Ca, and corners with 6 Ca (Ca–P–Ca 96 to 169°). Through its 3 P, Ca2 shares edges with 3 Ca, and corners with 6 Ca (Ca–P–Ca 93 to 169°). That count leaves out Ga and Sb.", "The formation energy is relative to fcc Ca, α-Ga, rhombohedral Sb and black P (measured enthalpies usually start from red P or else from white P, which lies higher).", "No moments survive from a start with parallel spins. The first, coarse run had moments, which died in the relaxation."], "on_the_method": {"known_error": "On compounds with a large volume per atom in our tests, it missed measured formation enthalpies by 0.06 eV per atom and volumes by 1.7% on average. Its competing phases and elements may have used any of our builds. Put on one zero, their energies agreed within 0.13 meV per atom in nine of ten, but about one magnetic run in fifty ended in another state."}}, "run_times": {"relaxation_and_ground_state": ["The learned potential PET-MAD, first guess at the structure, which DFT may not use (10 atoms): 10 s on 4 vCPUs (Intel Xeon).", "r²SCAN+rVV10 single point, 2 runs (10 atoms): 13 s (120 k-points, light settings) and 16 s (36 k-points, spin-polarised) on 4 vCPUs.", "r²SCAN+rVV10 single point, 2 runs (10 atoms): 8 s (120 k-points, spin-polarised, light settings) and 10 s (320 k-points) on 16 vCPUs.", "r²SCAN+rVV10 relaxation (10 atoms, 144 k-points, spin-polarised, 8 steps): 51 s on 16 vCPUs (AMD EPYC).", "r²SCAN+rVV10 single point with band energies (10 atoms, 168 k-points, bands at 252 k-points): 16 s on 16 vCPUs (AMD EPYC).", "r²SCAN+rVV10 single point with density of states (10 atoms, 72 k-points, 576-point k-mesh for the density of states): 12 s on 16 vCPUs (AMD EPYC).", "r²SCAN+rVV10+SOC single point with density of states (10 atoms, 72 k-points, 576-point k-mesh for the density of states): 32 s on 16 vCPUs (AMD EPYC).", "Together these used 37 vCPU-minutes."]}}